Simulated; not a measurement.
{"formula": "KSeF5", "space_group": "Pnma", "property": "spin–orbit splittings at the band edges", "method": {"name": "r²SCAN with spin–orbit coupling", "program": "dft", "known_error": "In our tests on 11 semiconductors with no atom heavier than tellurium, r²SCAN's split-off energies were typically 5% under the measured ones (in Carrier and Wei, arXiv:cond-mat/0403409), while its gaps are usually too narrow, and its spin splittings have had only one test against measurement (Sakano et al., arXiv:1205.3005)."}, "notes": ["The bands, and so the gap, were made self-consistent with spin–orbit coupling, with no atom moved.", "The crystal has an inversion, which with time reversal keeps every level twofold, so no band's spins are split.", "Coordinates of k are in the reciprocal axes of the conventional cell.", "The remaining notes are on the crystal's structure and ground state.", "The gap of a halide in r²SCAN is typically 25 to 35% too narrow, by our tests."], "caution": "The crystal's structure or ground state is in some doubt; see the notes after the results.", "structure": {"cell": {"a": 9.703, "b": 5.914, "c": 7.526}, "sites": [["K", "4c", 0.1611, 0.25, 0.1376], ["Se", "4c", 0.0847, 0.25, 0.6426], ["F", "4c", 0.2572, 0.25, 0.7053], ["F", "8d", 0.0689, 0.0279, 0.8172], ["F", "8d", 0.1449, 0.0305, 0.4807]], "relaxed_in": "r²SCAN", "starting_structure": "a guess, made by putting other elements into another crystal's structure, and relaxing or resizing it with learned potentials"}, "values": {"r²SCAN_gap_without_the_coupling_eV": 5.15, "r²SCAN_gap_with_the_coupling_eV": 5.14, "valence_top_at": "near k = (0.08, 0.25, 0)", "conduction_bottom_at": "Γ", "valence_spin_splitting_meV": 0, "valence_spin_splitting_coefficient_α_eV_Å": 0, "conduction_spin_splitting_meV": 0, "conduction_spin_splitting_coefficient_α_eV_Å": 0}, "ground_state": {"method": "r²SCAN", "program": "dft", "energy_above_hull_meV_per_atom": 0, "magnetic_order": "none"}, "notes_on_the_results": {"notes": ["Without the coupling, neither edge is a threefold level that lies clear of the other bands, so no split-off energy is given.", "The remaining notes are on the crystal's structure and ground state.", "Learned potentials relaxed some other structures of this formula and put them higher, and DFT didn't calculate them, so one may still be lower."]}, "run_times": {"this_property": ["r²SCAN+SOC single point with band energies (28 atoms, 24 k-points, with a search for the band edges over many further k-points): 33 s on 16 vCPUs (Intel Xeon)."]}}